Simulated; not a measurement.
{"formula": "GaMo3Se3", "space_group": "P6_3/m", "property": "relaxed structure and formation energy", "method": {"name": "r²SCAN", "program": "dft", "known_error": "On compounds other than oxides and halides in our tests, it missed measured formation enthalpies by 0.06 eV per atom and volumes by 1.6% on average. Its competing phases and elements may have used any of our builds. Put on one zero, their energies agreed within 0.13 meV per atom in nine of ten, but about one magnetic run in fifty ended in another state."}, "notes": ["A learned potential took the relaxation's first steps, and DFT finished it. No distortion of lower symmetry was looked for, except any that an order of spins or orbitals brings, so the crystal may be unstable against one.", "The hull is built from a list of measured and predicted phases of these elements, in the same method. Most of those were relaxed by a learned potential and then loosely by DFT, which in a few left the potential's cell as it was.", "In our tests the cohesive energies of 22 transition metals missed by 0.4 eV per atom on average, and a compound carries its elements' errors in proportion.", "The formation energy is relative to α-Ga, bcc Mo and trigonal Se.", "Our list of phases has no other structure of this formula, so none was compared."], "caution": "Some of these results are doubtful; see the notes after them.", "values": {"formation_energy_eV_per_atom": -0.444, "energy_above_hull_meV_per_atom": 115, "cohesive_energy_eV_per_atom": 4.35, "band_gap_eV": 0.0, "states_at_fermi_level_per_eV_per_atom": 0.015, "unenhanced_sommerfeld_coefficient_mJ_per_K2_per_mol_of_atoms": 0.04, "density_g_per_cm3": 6.59, "volume_Å3_per_atom": 21.39, "magnetic_order": "none", "dimensions_of_bonding": 3, "is_polar": false, "nearest_neighbours_Å": {"Mo–Se": 2.62, "Ga–Se": 3.26}, "neighbours": {"Ga": "9 Se (6 at 3.26 and 3 at 3.48 Å) and 3 Mo at 3.65 Å [GaSe₉ tricapped trigonal prism]", "Mo": "4 Se (1 at 2.62, 1 at 2.63 and 2 at 2.71 Å), 6 Mo (2 at 2.64 and 4 at 2.71 Å) and 1 Ga at 3.65 Å", "Se": "4 Mo (1 at 2.62, 1 at 2.63 and 2 at 2.71 Å) and 3 Ga (2 at 3.26 and 1 at 3.48 Å)"}, "lowest_mixture_of_other_formulas": [{"formula": "MoSe2", "space_group": "R3m", "share_of_atoms": 0.551, "formation_energy_eV_per_atom": -0.749, "structure_is_from": "the Materials Project"}, {"formula": "Mo3Ga", "space_group": "Pm-3n", "share_of_atoms": 0.327, "formation_energy_eV_per_atom": -0.187, "structure_is_from": "the Materials Project"}, {"formula": "GaSe", "space_group": "P6_3/mmc", "share_of_atoms": 0.122, "formation_energy_eV_per_atom": -0.693, "structure_is_from": "the Materials Project"}], "energy_above_that_mixture_meV_per_atom": 115}, "structure": {"cell": {"a": 8.771, "c": 4.495}, "sites": [["Ga", "2c", "1/3", "2/3", 0.25], ["Mo", "6h", 0.0415, 0.1906, 0.25], ["Se", "6h", 0.3801, 0.2958, 0.25]], "relaxed_in": "r²SCAN", "before_relaxation": {"source": "a guess, made by putting other elements into another crystal's structure, and relaxing or resizing it with learned potentials", "space_group": "P6_3/m", "cell": {"a": 8.766, "c": 4.516}, "sites": [["Ga", "2c", "1/3", "2/3", 0.25], ["Mo", "6h", 0.044, 0.1918, 0.25], ["Se", "6h", 0.3805, 0.2924, 0.25]]}}, "notes_on_the_results": {"notes": ["The states at the Fermi level are averaged over about 0.1 eV. The mesh of k-points doesn't resolve so few, so they and the Sommerfeld coefficient are only rough.", "Through its 9 Se, Ga shares faces with 2 Ga and 3 Mo, edges with 6 Ga and 6 Mo, and corners with 15 Mo. Through its 4 Se, Mo shares a face with 1 Ga, edges with 2 Ga and 4 Mo, and corners with 5 Ga and 4 Mo (Mo–Se–Mo 60 to 112°).", "The relaxed crystal is itself among the listed phases, one built by analogy with a form of InMo₃Se₃.", "No lower state came from starting with parallel spins.", "It has no gap, as the valence and conduction bands overlap, by at least 0.13 eV.", "Its bands, in r²SCAN, touch or overlap only slightly, and that functional can close a real gap."]}, "run_times": {"relaxation_and_ground_state": ["The learned potential PET-MAD, first guess at the structure, which DFT may not use (14 atoms): 14 s on 4 vCPUs (Intel Xeon).", "r²SCAN single point, 4 runs (14 atoms): from 18 s (128 k-points, light settings) to 44 s (128 k-points, spin-polarised, light settings) on 4 vCPUs (Intel Xeon), summing to 1.8 min.", "r²SCAN single point (14 atoms, 360 k-points): 17 s on 16 vCPUs (Intel Xeon).", "r²SCAN relaxation, 2 runs (14 atoms): 15 s (112 k-points, 6 steps) and 15 s (396 k-points, 2 steps) on 16 vCPUs (Intel Xeon).", "r²SCAN single point with band energies, 2 runs (14 atoms, 112 k-points): 12 s (bands at 58 k-points) and 37 s (bands at 332 k-points) on 16 vCPUs (Intel Xeon).", "r²SCAN single point with band energies (14 atoms, 112 k-points, bands at 11 k-points): 21 s on 4 vCPUs (Intel Xeon).", "Together these used 35 vCPU-minutes."]}}